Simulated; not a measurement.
{"property": "capture of carriers at a defect's level", "host": "wurtzite AlN", "formula": "AlN", "space_group": "P6_3mc", "defect": "Cl on a site of N", "symbol": "Cl_N", "level": "(+1/0)", "series": ["Capture at the levels of Cl_N in wurtzite AlN", "Capture at the (+1/0) level of Cl_N in wurtzite AlN, alone and with a neighbouring defect", "Capture at the (+1/0) level of defects on a site of N in wurtzite AlN", "Capture at the (+1/0) level of Cl on an anion's site, in several hosts"], "method": "Every value is calculated by DFT, and not measured, in our plane-wave PAW DFT code. Each is under its method's name: the screened hybrid HSE06; DD-r²SCAN, which is r²SCAN with a share of 1/ε∞ = 0.236 of unscreened exact exchange; the middle-range hybrid HISS; or plain r²SCAN, whose gap is too narrow. The cell has 160 sites, on r²SCAN's lattice, with one mean-value k-point and smooth cutoffs centred on 480 eV (HSE06 and HISS) and 510 eV (DD-r²SCAN and r²SCAN). Each charge's start came from a search of many sites, shapes and spins in r²SCAN and HSE06. HSE06 relaxed those starts. To find two states that a downhill path joins, one charge's structure is then given the other charge and relaxed. Each method relaxed both states at those spins, and followed each along the line through the minima, with closed shells kept unpolarised. Lower electronic states were searched for at both minima's structures, and not at the other points. The points take a looser SCF tolerance than the default, which moved a test's energy by under 0.2 meV. Where the carrier leaves its orbital on the defect, the difference of the two curves is extended as a straight line. Levels have Kumagai and Oba's correction (Phys. Rev. B 89, 195205), and count from that method's own band edges. The ions beyond the cell are added, as a second vibration that a point charge displaces, to the relaxation energies, Huang–Rhys factors, light, barriers and cross-sections. Cross-sections follow Alkauskas, Yan and Van de Walle (Phys. Rev. B 90, 075202), on each method's anharmonic curves. All take HSE06's electron–phonon coupling with the bands within 26 meV of the edge, uncorrected for the cell's charge, and a point charge's Sommerfeld factor at HSE06's harmonic mean mass. That analysis is by our own code. There is no spin–orbit coupling, dispersion term, vibrational entropy or narrowing of the gap by vibrations.", "lab_check": {"result": "This kind missed most of the marks that were set before it was compared with measurements. Only its levels passed. The figures are HSE06's, mostly for Si, Ge and GaN, and no gate oxide or silicon nitride was checked.", "levels": "Passed in HSE06 and DD-r²SCAN, and missed in the other two. 55 of 57 were found, and missed by 0.13 eV on average (10% of the gap), and by up to 0.67. DD-r²SCAN's missed by 0.13, HISS's by 0.18 and r²SCAN's by 0.28. Differences within a host missed by 0.14 eV, which is 90% of their mean size, though those over 0.2 eV had the right sign in 93% of pairs. The only three in oxides (Ga₂O₃ and ZnO) were all about 0.4 eV too shallow (34 to 71% of their depth). HSE06's gaps of GaN and AlN are 8% too narrow, and the other hybrids' 5 to 16% too wide. Oxides' gaps may be further off.", "relaxation_energies": "Missed. 20 were too large by 0.17 eV on average (53% of the measured mean), as an offset and not a factor, and the other hybrids' were larger still. In GaN about 0.07 eV of that comes from how the measured ones are defined. Changes within a host were good to 28%, and those over 0.1 eV had the right sign in 96% of pairs. Ten phonon energies were 37% too low, largely as they leave out the ions beyond the cell.", "light": "Missed. All 16 energies were too low, by 0.45 eV on average (17%; DD-r²SCAN's missed by 12% and HISS's by 11%) and by up to 1.3 in ZnO, though changes over 0.2 eV within a host all had the right sign. Ten widths in GaN were within 11% on average, but their order was unreliable.", "cross_sections": "Missed badly. 30 of 44 got a value. The 16 that release under three times their relaxation energy were off by a median factor of 10, and by up to 10⁵. The other 14 were off by a median factor of about 6,000, and by up to 10¹⁰ or more, nearly all too low, as were all 7 at attractive centres.", "barriers": "Missed. The cross-sections' own had a value for only 11, which missed by 0.02 eV on average, or as much as their size. Of the 16 classical barriers on the curves, 8 were under 0.1 eV, and the rest were 0.12 to 2.3 eV. So a high barrier or a small cross-section here doesn't show that the real capture is slow."}, "known_error": "A random sample, of 69 levels of 25 defects, was repeated in HSE06 in a cell about twice as large, at one k-point. In gaps over 2 eV the levels moved by 0.3% of the gap on average, the relaxation energies by 1.5% of their mean and the barriers by 5% of theirs. In narrower gaps those were 1.3%, 7% and 27%, the last mostly in a few cases. Cross-sections typically moved under twofold, but at worst by over 10⁵ (in Ge). By the later, fuller set of those repeats, about one in nine distances between the minima, and one in seven Huang–Rhys factors, moved by 10% or more. Searching 26 crossings in all coordinates changed their barriers by about 20% of their mean, and lowered 5 by over 0.1 eV. In a small cell, VASP's HSE06 repeated 172 sums of the two relaxation energies to 0.3% of their mean in the wider gaps, and to 0.5% in the narrower. In one more it ended in another electronic state, and was 55% higher. A barrier that rests on an extended curve is rough. Searching 47 defects again, with three times the random moves, found a state that was over 0.1 eV lower at 5 of their 154 stable charges (3%), all in oxides.", "definitions": "Q is the mass-weighted distance along the straight line from the higher charge's minimum (x = 0) to the lower's (x = 1). A charge's relaxation energy is its energy at the other's structure above its own minimum. Its phonon energy is from the cell's curvature along Q about that minimum, and its Huang–Rhys factor counts the phonons in its relaxation. A barrier on the curves is the least classical energy at which the two states meet, with the carrier at its band's edge. Tunnelling or a crossing off the line can make a real activation energy far lower, and a repulsive centre's field adds to it. Marcus's is (released − λ)²/4λ, for the mean relaxation energy λ, where the two are within twofold. A capture is inverted if it releases more than the final charge's relaxation energy. Light's energies are vertical ones, between the level and that band's edge. They're given where they lie in the gap and both charges keep the carrier on the defect, and don't show that it glows. A width is at half height, for a Gaussian. It takes one vibration along the line for all those in the cell, and so is narrower than they would give wherever soft and stiff ones both take part. A cross-section is for direct capture by many phonons alone, into one final structure, and is the coefficient over √(3kT/m), with the density-of-states mass. It leaves out capture through excited or hydrogen-like states, other vibrations, Auger capture and light, so a real one can be far larger. The carrier is taken to be in its band, though many oxides trap holes by themselves. A host's atom between the sites, with an empty site beside it, has sometimes just swung aside by about 1 Å, with its bonds whole. A small v is a vacancy.", "notes_with_values_in_HSE06_unless_they_name_another_method": ["Some of these results are doubtful; see the notes after them."], "band_gap_eV": {"HSE06": 5.59, "DD-r²SCAN": 6.65, "HISS": 6.62, "r²SCAN": 4.91}, "level_above_valence_band_eV": {"HSE06": 5.17, "DD-r²SCAN": 5.86, "HISS": 5.81, "r²SCAN": 4.69}, "distance_between_the_minima_u½Å": {"HSE06": 1.47, "DD-r²SCAN": 1.47, "HISS": 1.5, "r²SCAN": 1.44}, "longest_move_of_an_atom_Å": {"HSE06": 0.13, "DD-r²SCAN": 0.14, "HISS": 0.14, "r²SCAN": 0.13}, "part_of_each_relaxation_energy_from_ions_beyond_the_cell_eV": 0.2, "states": [{"charge": 1, "net_spin_μB": 1, "structure_in_HSE06": "One Cl lies on a 4-fold site of N, with 4 Al at 2.28 to 2.46 Å. Of the host's other atoms, these have drawn together: Al–Al from 3.11 to 2.59 Å and Al–Al from 3.11 to 2.60 Å.", "relaxation_energy_eV": {"HSE06": 1.15, "DD-r²SCAN": 1.23, "HISS": 1.29, "r²SCAN": 1.11}, "phonon_energy_meV": {"HSE06": 58, "DD-r²SCAN": 61, "HISS": 62, "r²SCAN": 58}, "Huang_Rhys_factor": {"HSE06": 18.0, "DD-r²SCAN": 19.0, "HISS": 19.0, "r²SCAN": 18.0}}, {"charge": 0, "net_spin_μB": 0, "structure_in_HSE06": "One Cl lies on a 4-fold site of N, with 4 Al at 2.26 to 2.54 Å. Of the host's other atoms, these have drawn together: Al–Al from 3.11 to 2.43 Å and Al–Al from 3.11 to 2.44 Å.", "relaxation_energy_eV": {"HSE06": 0.87, "DD-r²SCAN": 1.0, "HISS": 1.08, "r²SCAN": 0.78}, "phonon_energy_meV": {"HSE06": 60, "DD-r²SCAN": 63, "HISS": 65, "r²SCAN": 58}, "Huang_Rhys_factor": {"HSE06": 13.0, "DD-r²SCAN": 14.0, "HISS": 15.0, "r²SCAN": 12.0}}], "electron_capture": {"reaction": "Cl_N(+1) + e⁻ → Cl_N(0)", "centre": "attractive", "energy_released_eV": {"HSE06": 0.42, "DD-r²SCAN": 0.78, "HISS": 0.8, "r²SCAN": 0.21}, "barrier_on_the_curves_eV": {"HSE06": 0.08, "DD-r²SCAN": 0.02, "HISS": 0.03}, "Marcus's_barrier_eV": {"HSE06": 0.09, "DD-r²SCAN": 0.02, "HISS": 0.03, "r²SCAN": 0.14}, "absorbed_light_that_frees_the_carrier_eV": {"HSE06": 1.58, "DD-r²SCAN": 2.01, "HISS": 2.09, "r²SCAN": 1.32}, "doubts_on_the_cross_section": "A value over 1.4e-13 cm² passes what s-wave scattering allows at 300 K, so it only shows that the capture is very fast.", "direct_multiphonon_cross_section_at_300_K_cm²": {"HSE06": 1.4e-13, "DD-r²SCAN": 1.2e-12, "HISS": 8.9e-13, "r²SCAN": 1.6e-14}, "its_range_among_the_hybrids_in_decades": 0.9, "in_HSE06": {"coupling_eV_per_u½Å": 0.26, "coupling_taken_at": "Cl_N(0)", "Sommerfeld_factor_at_300_K": 11.0, "coefficient_at_300_K_cm³_per_s": 3e-06, "cross_section_cm²": {"150 K": 2.1e-13, "450 K": 1.3e-13}, "its_activation_energy_near_300_K_eV": -0.01}}, "hole_capture": {"reaction": "Cl_N(0) + h⁺ → Cl_N(+1)", "centre": "neutral", "energy_released_eV": {"HSE06": 5.17, "DD-r²SCAN": 5.86, "HISS": 5.81, "r²SCAN": 4.69}, "barrier_on_the_curves_eV": {"HSE06": "over 2.5", "DD-r²SCAN": "over 2.5", "HISS": "over 2.5", "r²SCAN": "over 2.5"}, "Marcus's_barrier_eV": {"HSE06": "over 2.5", "DD-r²SCAN": "over 2.5", "HISS": "over 2.5", "r²SCAN": "over 2.5"}, "emitted_light_eV": {"HSE06": 4.02, "DD-r²SCAN": 4.64, "HISS": 4.52, "r²SCAN": 3.58}, "its_width_at_0_K_eV": {"HSE06": 0.68, "DD-r²SCAN": 0.71, "HISS": 0.72, "r²SCAN": 0.68}, "doubts_on_the_cross_section": "In HSE06 the capture releases over three times its relaxation energy, where one vibration gives far too little, and other routes usually take over.", "direct_multiphonon_cross_section_at_300_K_cm²": {"HSE06": "under 1e-24", "DD-r²SCAN": "under 1e-24", "HISS": "under 1e-24", "r²SCAN": "under 1e-24"}, "in_HSE06": {"coupling_eV_per_u½Å": 0.033, "coupling_taken_at": "Cl_N(0)", "Sommerfeld_factor_at_300_K": 1.0}}, "agreement_between_methods": {"the_level_lies": {"in the gap's upper half": "HSE06, DD-r²SCAN, HISS and r²SCAN"}, "the_lower_barrier_on_the_curves_is": {"the electron's": "HSE06, DD-r²SCAN, HISS and r²SCAN"}, "the_electron's_capture_is": {"not inverted": "HSE06, DD-r²SCAN, HISS and r²SCAN"}, "the_hole's_capture_is": {"inverted": "HSE06, DD-r²SCAN, HISS and r²SCAN"}, "range_of_λ_among_the_hybrids_as_percent_of_its_mean": 16}, "atoms_in_HSE06": {"orbital_that_takes_the_carrier": "By Löwdin's projections at x = 0.5 and one k-point, which can make like atoms differ, it has 27% on Al4 (mostly p), 11% on Al5 (mostly p), 11% on Al6 (mostly p), 7% on N3 (mostly p), 6% on N1 (mostly p) and 6% on N2 (mostly p), and 9% on the half of the atoms that is furthest from the defect.", "bonds_and_near_distances_that_change_most_Å_from_+1_to_0": ["Al4–Al6 2.601 → 2.435", "Al4–Al5 2.591 → 2.426", "Al6–N5 1.917 → 2.005", "Al5–N4 1.918 → 2.004", "Al4–Cl1 2.458 → 2.542", "N1–Al5 1.929 → 1.988"], "columns": "atom | place at x = 0, in Å from the defect's middle | move to x = 1, in Å | moments at x = 0 and 1, in μB", "nearest_atoms": ["Cl1 | 0.00 0.00 0.00 | 0.01 0.00 0.01 | 0.00 0.00", "Al1 | 0.04 2.15 0.76 | 0.00 -0.01 -0.01 | 0.00 0.00", "Al2 | 1.88 -1.03 0.76 | 0.01 0.00 0.00 | 0.00 0.00", "Al3 | 0.04 0.03 -2.42 | 0.00 0.00 0.05 | 0.00 0.00", "Al4 | -2.00 -1.15 0.85 | -0.07 -0.04 0.02 | 0.25 0.00", "N1 | -3.08 0.10 0.00 | 0.03 0.05 -0.03 | 0.06 0.00", "N2 | -1.47 -2.72 0.01 | 0.06 0.00 -0.03 | 0.06 0.00", "Al5 | -4.58 -0.92 0.68 | 0.09 -0.09 0.04 | 0.12 0.00", "Al6 | -3.10 -3.50 0.68 | -0.03 0.12 0.04 | 0.11 0.00", "N3 | -4.69 -2.70 0.02 | -0.09 -0.05 -0.06 | 0.06 0.00", "N4 | -6.13 0.02 0.07 | 0.03 -0.02 0.02 | 0.00 0.00", "N5 | -3.08 -5.33 0.09 | 0.00 0.04 0.01 | 0.00 0.00"]}, "curves_in_HSE06": {"columns": "x | Q in u½Å | the cell's energy in eV above its own minimum, of Cl_N(+1) | of Cl_N(0). Brackets mark a point that the curve leaves out, as one charge's electrons are changing their state there or before it, and a dash one that wasn't obtained.", "points": ["-3.11 | -4.58 | 4.914 | –", "-1.49 | -2.19 | 1.121 | (1.908)", "-0.86 | -1.27 | 0.547 | (1.441)", "-0.39 | -0.58 | 0.128 | (1.058)", "0.00 | 0.00 | 0.000 | 0.675", "0.25 | 0.37 | 0.056 | 0.426", "0.50 | 0.74 | 0.230 | 0.208", "0.75 | 1.10 | 0.528 | 0.056", "1.00 | 1.47 | 0.955 | 0.000", "1.40 | 2.06 | 1.917 | 0.165", "1.76 | 2.59 | 3.072 | 0.617", "2.12 | 3.12 | 4.552 | 1.414", "2.50 | 3.67 | 6.393 | 2.614"]}, "host_crystal": {"primitive_cell_Å": ["3.1071 0.0000 0.0000", "-1.5536 2.6908 0.0000", "0.0000 0.0000 4.9789"], "supercell_matrix": [[-4, 0, 0], [1, -2, 2], [2, 5, 0]], "nearest_image_Å": 12.4, "means_over_directions_in_r²SCAN": {"optical_permittivity": 4.24, "static_permittivity": 8.23, "mean_longitudinal_optical_phonon_meV": 113}, "masses_of_one_band_and_valley_in_HSE06": {"electron": {"density_of_states": 0.3, "harmonic_mean": 0.3}, "hole": {"density_of_states": 1.6, "harmonic_mean": 0.64}}}, "notes_on_the_results": {"notes_with_values_in_HSE06_unless_they_name_another_method": ["This Cl_N(0) lies 0.03 eV above the lowest that was found at that charge. The level between the two charges' lowest states is at 5.15 eV from the valence band's edge.", "When the lowest Cl_N(0) was given a hole, it relaxed to a state 0.52 eV above the lowest Cl_N(+1)."]}, "run_times": ["HSE06 relaxation and search for lower electronic states in our DFT code, 4 runs (160 atoms): 16 to 30 s each on one H100.", "HSE06 in our DFT code: both charges' relaxations, the points of both curves, and the searches for lower electronic states (160 atoms): 110 s on one H100.", "HSE06 relaxation of the perfect supercell, and band edges in the primitive cell, in our DFT code (160 atoms): 16 s on one H200.", "HSE06 electron–phonon couplings with the band edges in our DFT code (160 atoms): 82 s on one H100.", "DD-r²SCAN in our DFT code: both charges' relaxations, the points of both curves, and the searches for lower electronic states (160 atoms): 161 s on one H100.", "DD-r²SCAN relaxation of the perfect supercell, and band edges in the primitive cell, in our DFT code (160 atoms): 17 s on one H200.", "HISS in our DFT code: both charges' relaxations, the points of both curves, and the searches for lower electronic states (160 atoms): 206 s on one H100.", "HISS relaxation of the perfect supercell, and band edges in the primitive cell, in our DFT code (160 atoms): 34 s on one H200.", "r²SCAN in our DFT code: both charges' relaxations, the points of both curves, and the searches for lower electronic states (160 atoms): 518 s on 32 vCPUs (AMD EPYC 9755).", "r²SCAN relaxation of the perfect supercell, and band edges in the primitive cell, in our DFT code (160 atoms): 12 s on one H200."]}